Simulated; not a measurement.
{"material": "amorphous Al₆₄La₁₈Y₁₈ oxide", "family": "amorphous high-κ oxides", "design": {"base": "Al", "second": "Y", "second_percent": 18, "third": "La", "third_percent": 18, "fourth": null, "fourth_percent": 0, "nitrogen": 0}, "nominal_atomic_percent": {"Al": 25.6, "La": 7.2, "O": 60.0, "Y": 7.2}, "method": "One cell of this glass, which learned potentials quenched from the melt and DFT then relaxed. One cell's values scatter about the glass's. Springs kept the hot anions from pairing. So fast a quench leaves more disorder than a real glass has, and the composition may really crystallise or unmix. VASP then calculated the cells in r²SCAN+rVV10 at one k-point, without spin. A cell counts as relaxed if no force is over 0.15 eV/Å. A learned potential proposes how the ions follow a strain or a field, and directions in which it slides are pinned. That can leave one cell's modulus a fifth too high. The moduli are Voigt's averages, an upper bound. Neighbours are counted within 1.32 times the cation's usual distance to its three nearest anions, and their means are over the cations. The mean bond length averages each kind of bond's median. The formation energy is from the elements' crystals and molecules, whose runs had their own cutoff and k-meshes, with no correction. The electrons' responses are plain r²SCAN's. The spectrum is of independent electrons on a finer mesh, with the empty bands raised by HSE06's shift. Tauc's line is fitted where α is 30,000 to 200,000 per cm, and no gap is given where it ends well below the cells' lowest transitions. The index is at 633 nm, from ε∞ in a finite field, with that spectrum's dispersion.", "check_against_measurements": {"summary": "Against measurements on dense films and bulk glasses of oxides and oxynitrides, this method's mean error, and its root-mean-square error in a change, were: density 1% low and 5% (45 cases); Young's modulus 18% low and 21% (29 cases); index 1% high and 3% (34 cases); dielectric constant κ 3% low and 37% (76 cases); Tauc gap 13% low and 23% (31 cases, and 1 with no value). Over amorphous materials of all sorts, they were 1% high and 2% for 50 bond lengths, and 1% high and 13% for 53 coordination numbers. No formation energy or thermal conductivity was compared.", "properties": {"density": {"bar": "met", "least_change_taken_as_resolved": "12%"}, "Young's modulus": {"bar": "missed, with an error in a change of 21% (23% among films), against a bar of 11% and 64% for predicting no change", "least_change_taken_as_resolved": "26%"}, "refractive index": {"bar": "missed, with an error in a change of 4.1% among films, against a bar of 3.5% and 19% for predicting no change", "least_change_taken_as_resolved": "7%"}, "dielectric constant κ": {"bar": "missed, with an error in a change of 37% (45% among films), against a bar of 15% and 90% for predicting no change", "least_change_taken_as_resolved": "57%"}, "Tauc gap": {"bar": "missed, with an error in a change of 23%, against a bar of 9% and 39% for predicting no change", "least_change_taken_as_resolved": "26%"}, "mean bond length": {"bar": "missed, with an error in a change of 2.7% among films, against a bar of 2% and 22% for predicting no change", "least_change_taken_as_resolved": "4%"}, "mean coordination number": {"bar": "missed, with an error in a change of 13% (15% among films), against a bar of 10% and 69% for predicting no change", "least_change_taken_as_resolved": "17%"}}}, "atoms_in_the_cell": {"Al": 26, "La": 7, "O": 60, "Y": 7}, "density_g_per_cm3": 4.323, "youngs_modulus_gpa": 119.183, "mean_coordination": 5.275, "mean_bond_length_angstrom": 2.098, "formation_energy_ev_per_atom": -3.451, "static_dielectric_constant": 13.554, "refractive_index": 1.823, "tauc_gap_ev": 5.959, "bulk_modulus_gpa": 109.982, "shear_modulus_gpa": 45.166, "electronic_dielectric_constant": 3.259, "hse06_gap_between_levels_at_gamma_ev": 5.268, "failures": [], "structure_from_the_learned_potential": {"cubic_cell_side_angstrom": 10.773, "positions_angstrom": {"Al": [[4.745, 7.84, 2.749], [6.684, 7.044, 8.584], [2.503, 3.696, 10.118], [7.653, 0.773, 1.189], [3.586, 4.161, 7.283], [10.284, 9.454, 4.963], [8.978, 2.927, 7.348], [4.611, 10.52, 2.411], [7.021, 5.918, 2.524], [2.53, 6.654, 1.214], [7.451, 8.491, 0.71], [2.962, 9.482, 0.242], [3.993, 1.441, 10.379], [1.345, 2.149, 8.133], [9.623, 7.603, 9.656], [0.336, 10.539, 9.704], [6.539, 4.281, 7.224], [10.715, 4.853, 8.584], [7.471, 0.345, 6.683], [5.454, 9.802, 8.993], [9.37, 8.885, 7.445], [2.234, 0.133, 4.757], [10.527, 1.605, 3.398], [2.642, 10.116, 7.735], [10.104, 2.204, 0.768], [6.781, 1.926, 9.2]], "La": [[5.117, 8.144, 6.028], [7.509, 3.139, 3.703], [7.541, 9.793, 3.793], [8.639, 6.348, 5.282], [1.604, 7.134, 5.148], [2.321, 6.786, 8.571], [0.092, 4.974, 2.366]], "O": [[6.583, 7.6, 2.059], [5.084, 3.535, 6.548], [9.041, 7.663, 0.503], [6.915, 1.071, 5.171], [8.329, 9.894, 1.443], [7.595, 2.023, 10.714], [0.798, 5.362, 7.148], [3.857, 7.243, 4.206], [0.953, 3.595, 9.254], [6.691, 6.206, 10.106], [6.366, 5.521, 4.111], [7.907, 1.574, 7.871], [6.582, 9.317, 10.257], [7.271, 8.191, 5.431], [1.213, 0.274, 8.226], [2.471, 2.882, 6.862], [8.957, 10.21, 6.346], [3.912, 3.062, 0.491], [3.399, 5.642, 6.337], [8.647, 5.481, 2.928], [10.376, 8.133, 6.26], [4.174, 6.288, 1.892], [1.327, 1.586, 4.388], [6.525, 6.005, 7.168], [2.254, 4.237, 3.636], [2.821, 7.691, 10.607], [6.44, 3.627, 8.899], [6.185, 0.593, 2.143], [3.557, 0.458, 0.98], [2.558, 8.477, 7.118], [0.02, 5.62, 4.623], [7.901, 3.755, 6.176], [4.823, 2.924, 3.8], [9.83, 3.908, 0.568], [9.545, 8.27, 3.792], [6.563, 4.554, 1.483], [8.911, 1.704, 2.09], [1.171, 9.778, 0.306], [3.938, 8.997, 1.686], [10.616, 2.459, 7.087], [3.609, 4.678, 8.985], [9.07, 4.267, 8.508], [5.414, 0.924, 9.481], [1.277, 9.473, 4.613], [3.592, 0.54, 3.674], [2.236, 5.07, 0.482], [0.699, 2.184, 1.915], [5.303, 9.328, 3.711], [2.707, 2.016, 9.38], [9.85, 3.048, 4.15], [0.011, 6.363, 9.493], [10.217, 1.103, 10.245], [3.589, 9.975, 9.296], [10.201, 9.174, 9.002], [3.211, 0.138, 6.257], [1.18, 7.186, 2.202], [5.268, 8.054, 8.384], [8.373, 7.671, 8.329], [9.972, 10.741, 3.737], [6.047, 10.328, 7.317]], "Y": [[4.247, 5.011, 4.322], [10.491, 8.912, 1.94], [7.971, 4.355, 10.483], [2.892, 2.392, 2.566], [4.775, 1.562, 5.493], [4.89, 5.106, 0.173], [0.842, 3.687, 5.455]]}}, "structure_relaxed_by_dft": {"cubic_cell_side_angstrom": 10.774, "positions_angstrom": {"Al": [[4.754, 7.842, 2.742], [6.692, 7.05, 8.582], [2.498, 3.694, 10.128], [7.658, 0.769, 1.179], [3.586, 4.167, 7.28], [10.283, 9.461, 4.967], [8.983, 2.917, 7.353], [4.616, 10.526, 2.415], [7.029, 5.923, 2.517], [2.523, 6.641, 1.221], [7.447, 8.493, 0.701], [2.972, 9.475, 0.239], [3.994, 1.449, 10.392], [1.35, 2.145, 8.143], [9.629, 7.603, 9.66], [0.337, 10.538, 9.709], [6.541, 4.284, 7.218], [10.723, 4.853, 8.594], [7.464, 0.345, 6.684], [5.447, 9.805, 8.987], [9.372, 8.89, 7.447], [2.23, 0.137, 4.755], [10.516, 1.603, 3.39], [2.645, 10.116, 7.732], [10.104, 2.208, 0.762], [6.77, 1.93, 9.203]], "La": [[5.122, 8.118, 6.025], [7.499, 3.125, 3.695], [7.548, 9.804, 3.785], [8.637, 6.356, 5.273], [1.609, 7.134, 5.127], [2.325, 6.792, 8.568], [0.092, 4.959, 2.377]], "O": [[6.579, 7.603, 2.055], [5.084, 3.546, 6.538], [9.036, 7.661, 0.504], [6.919, 1.076, 5.167], [8.334, 9.893, 1.442], [7.595, 2.025, 10.712], [0.82, 5.354, 7.161], [3.863, 7.24, 4.195], [0.949, 3.589, 9.262], [6.698, 6.216, 10.108], [6.374, 5.531, 4.108], [7.896, 1.576, 7.873], [6.587, 9.335, 10.25], [7.278, 8.213, 5.445], [1.219, 0.272, 8.231], [2.481, 2.875, 6.868], [8.958, 10.219, 6.35], [3.924, 3.068, 0.491], [3.407, 5.653, 6.331], [8.655, 5.503, 2.929], [10.377, 8.14, 6.258], [4.173, 6.287, 1.892], [1.318, 1.588, 4.381], [6.526, 6.009, 7.166], [2.252, 4.244, 3.657], [2.817, 7.677, 10.615], [6.432, 3.632, 8.896], [6.194, 0.592, 2.146], [3.563, 0.459, 0.985], [2.555, 8.477, 7.105], [0.014, 5.615, 4.64], [7.906, 3.748, 6.18], [4.822, 2.922, 3.803], [9.812, 3.911, 0.576], [9.541, 8.274, 3.797], [6.568, 4.557, 1.483], [8.914, 1.698, 2.09], [1.182, 9.778, 0.308], [3.96, 8.998, 1.673], [10.622, 2.45, 7.097], [3.594, 4.681, 8.984], [9.077, 4.266, 8.503], [5.403, 0.925, 9.48], [1.273, 9.477, 4.599], [3.583, 0.542, 3.668], [2.22, 5.046, 0.516], [0.695, 2.193, 1.915], [5.299, 9.333, 3.716], [2.705, 2.012, 9.392], [9.851, 3.059, 4.14], [0.017, 6.362, 9.501], [10.21, 1.094, 10.251], [3.584, 9.959, 9.293], [10.214, 9.168, 9.004], [3.206, 0.141, 6.254], [1.18, 7.178, 2.22], [5.272, 8.059, 8.381], [8.378, 7.674, 8.334], [9.959, 10.746, 3.746], [6.025, 10.344, 7.308]], "Y": [[4.257, 5.005, 4.321], [10.489, 8.903, 1.945], [7.969, 4.363, 10.476], [2.89, 2.399, 2.565], [4.77, 1.557, 5.502], [4.893, 5.112, 0.169], [0.842, 3.679, 5.461]]}}, "run_times": ["melt and quench on the learned potential PET-MAD-S 1.6 (with VASP's single points, to correct its pressure), 6 runs (100 atoms): 4,751 to 6,690 s each on 4 vCPUs (AMD EPYC).", "r²SCAN+rVV10 relaxation in VASP, 6 runs (100 atoms): 245 to 651 s each on 16 vCPUs (AMD EPYC, Intel Xeon).", "r²SCAN response to a field in VASP, 4 runs (100 atoms): 2,147 to 2,490 s each on 16 vCPUs (AMD EPYC).", "r²SCAN+rVV10 force constants in VASP, 4 runs (100 atoms): 572 to 833 s each on 16 vCPUs (AMD EPYC, Intel Xeon).", "r²SCAN+rVV10 elastic constants in VASP, 6 runs (100 atoms): 856 to 2,325 s each on 16 vCPUs (AMD EPYC, Intel Xeon).", "HSE06 levels in VASP, 4 runs (100 atoms): 135 to 261 s each on 16 vCPUs (AMD EPYC, Intel Xeon).", "r²SCAN optical spectrum in VASP, 4 runs (100 atoms): 649 to 1,295 s each on 16 vCPUs (AMD EPYC, Intel Xeon)."]}